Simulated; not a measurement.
{"formula": "Ba2Pt3AuBi4", "space_group": "P-4m2", "property": "plasma frequency and Fermi velocity", "method": {"name": "r²SCAN+rVV10", "program": "The DFT code and BoltzTraP2 26.3.1", "known_error": "In our tests on 28 metals, its plasma frequencies missed the measured ones by 13% in the median and were mostly too high, most of all in the magnets Fe and FeSn, at 1.7 and 2.6 times the measured."}, "notes": ["BoltzTraP2 interpolated the bands from 1281 irreducible k-points. The sums over the Fermi surface are at 300 K, without spin–orbit coupling. The plasma frequency is Drude's, unscreened. All electrons are taken to have one mean free path λ, which isn't calculated. Correlations that make electrons heavier are left out."], "structure": {"cell": {"a": 4.944, "c": 10.852}, "sites": [["Ba", "2g", 0, 0.5, 0.2399], ["Pt", "1a", 0, 0, 0], ["Pt", "2g", 0, 0.5, 0.6196], ["Au", "1b", 0.5, 0.5, 0], ["Bi", "1c", 0.5, 0.5, 0.5], ["Bi", "1d", 0, 0, 0.5], ["Bi", "2g", 0, 0.5, 0.871]], "relaxed_in": "r²SCAN+rVV10", "starting_structure": "a calculated one from the Alexandria database"}, "values": {"plasma_frequency_eV": 3.86, "rms_fermi_velocity_1e5_m_per_s": 5.66, "resistivity_times_mean_free_path_1e-16_ohm_m2": 20.3, "lowest_plasma_frequency_eV": 2.38, "highest_plasma_frequency_eV": 4.42, "resistivity_times_mean_free_path_along_best_axis_1e-16_ohm_m2": 16.1, "resistivity_times_mean_free_path_along_worst_axis_1e-16_ohm_m2": 42.6}, "ground_state": {"method": "r²SCAN+rVV10", "program": "dft", "energy_above_hull_meV_per_atom": 18, "magnetic_order": "none"}, "notes_on_the_results": {"notes": ["The plasma frequency is 4.42 eV in the ab plane and 2.38 along c, with a root mean square of 3.86. On their own k-mesh, these sums have 0.47 states per eV and atom at the Fermi level.", "The resistivity times λ is 16.1 × 10⁻¹⁶ Ω m² in the ab plane and 42.6 along c, with a harmonic mean of 20.3."]}, "run_times": {"this_property": ["r²SCAN+rVV10 single point with band energies, 9 runs (10 atoms, 192 k-points): from 11 s (bands at 40 k-points) to 73 s (bands at 1,281 k-points) on 16 vCPUs (AMD EPYC), summing to 5.7 min.", "BoltzTraP2, band interpolation and Boltzmann transport, 5 runs (10 atoms, 5 bands): from 4 s (40 irreducible k-points) to 19 s (1,281 irreducible k-points) on 4 vCPUs (AMD EPYC), summing to 37 s.", "Together these used 93 vCPU-minutes."]}}